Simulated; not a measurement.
{"formula": "Zn4SeS3", "space_group": "P-43m", "property": "Bader charges", "method": {"name": "r²SCAN, with Bader's analysis of the density", "program": "our DFT code", "known_error": "In our tests on over 100 crystals, our DFT code's and VASP's mean charges of an element differed by 0.01 e in the median, and by about 0.3 e at most, in perchlorates, where our DFT code's match a calculation with all the electrons."}, "notes": ["A Bader charge is not an oxidation state: in a salt it's usually smaller, and in an alloy it also counts how the atoms share the space.", "Our own script averages the atoms' charges, and gives any maximum of the density on a bond between two like atoms of a non-metal or metalloid to those atoms.", "The remaining notes are on the crystal's structure and ground state.", "The gap in r²SCAN is typically 20 to 30% too narrow, by our tests."], "values": {"mean_charges_e": {"Zn": 0.93, "Se": -0.84, "S": -0.96}, "mean_basin_volumes_Å3": {"Zn": 13.5, "Se": 29.5, "S": 26.4}}, "structure": {"cell": {"a": 5.459}, "sites": [["Zn", "4e", 0.2563, 0.2563, 0.2563], ["Se", "1a", 0, 0, 0], ["S", "3c", 0, 0.5, 0.5]], "relaxed_in": "r²SCAN", "starting_structure": "an ordered model of a disordered alloy, made by putting other elements into a structure from the Materials Project or the Crystallography Open Database and relaxing it with the learned potential PET-OMat"}, "ground_state": {"method": "r²SCAN", "program": "our DFT code", "energy_above_hull_meV_per_atom": 8, "magnetic_order": "none"}, "run_times": {"this_property": ["Our DFT code, r²SCAN single point with Bader charges (8 atoms, 256 k-points): 6 s on 4 vCPUs (AMD EPYC)."]}}